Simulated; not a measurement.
{"what": "Modifying a surface, as before an etch: O replaced by 2 F, on a rearranged form of bare anatase TiO₂(001)", "coverage": "7 exchanges in the cell, which is 5.5 per nm², or 7/9 for each (1×1) cell of the unreconstructed face", "series": "The coverage changes, through 1, 2, 4, 7, 9 and 14 in the cell.", "method": "Plane-wave PAW DFT in our DFT code, with a smooth cutoff centred on 570 eV, a Γ-centred 2×2 mesh, a dipole correction, and Gaussian smearing of 0.02 eV, extrapolated to zero. Slabs and gases were relaxed in r²SCAN+rVV10. RPBE, rev-vdW-DF2 and HSE06 are single points on the r²SCAN+rVV10 structures and lattice, and of those only rev-vdW-DF2 has dispersion. The cell keeps the untreated lattice, so a modified layer can be strained. Energies have no zero-point, thermal or spin–orbit terms, and none is a barrier. Each slab's energy had a search for lower electronic states, spin-polarised ones included (a lighter one in HSE06). Each gas is the lowest of a few shapes, in each functional's own lowest spin, which needn't be the measured ground state.", "starting_surface": "Ti₃₆O₇₂, over 128.3 Å². The slab was cut from the bulk crystal, with 4 trilayers, of which the lowest 2 are held. Its back is bare and relaxed. This slab is the plain cut, which leaves out any reconstruction of the real clean face. An adsorbate can open its strained Ti–O–Ti bridges. All that, and any count in its name, describes the surface as it was first made. A further search with nothing added, on learned potentials and then in DFT, found a rearranged form, which is the start here. Its energy against the first, in eV a cell, is -0.79 in r²SCAN+rVV10, -2.06 in RPBE and -0.95 in rev-vdW-DF2. Back bonds broken: 8 Ti–O. New ones: 3 Ti–O. Atoms other than H, N, O, S and halogens that lie over 1.2 Å from the first places that they best match: 2 Ti (up to 2.6 Å). Its top, from which heights count, lies 1.7 Å above the first form's. A real surface needn't have this form.", "search": "Basin hopping with short anneals, on the learned potentials PET-MAD-XS and PET-MAD-S (1.6), which have no spin, tried 13,449 structures, with the added atoms on the surface, in its bonds and beneath it. From the lowest, 200 more were tried on another learned potential. The lowest from a search that began on the surface as it was first made was a start and a candidate too. The lowest structures from other starting surfaces, at a neighbouring coverage (after a further search) and with other added elements were also tried here, first on a learned potential. The surface's own atoms could move, but none was added or lost beyond the exchange, which fixes only the net composition. A structure didn't count if a molecule had come off, if two like added atoms had bonded, if one lay among the held atoms, or if it stood over 6 Å above the starting top. DFT calculated 22 of them and relaxed 19, with PET-MAD-S choosing the optimiser's steps. The lowest in this cell needn't be the real surface's form, nor one that it can reach.", "known_errors": "This surface's values haven't been checked against measurements. On elemental metals, r²SCAN+rVV10 overbound 14 measured adatoms by a mean 12% of their bonds (0.41 eV), and RPBE erred by 5%. Against nine measured enthalpies of reactions among main-group gases, the bare electronic energies were off by a mean 2% (0.16 eV) in r²SCAN+rVV10, 8% in RPBE, 5% in rev-vdW-DF2 and 2% in HSE06. Against four of tungsten's fluorides, which also lack spin–orbit coupling, r²SCAN+rVV10 overbound by a mean 7% (0.9 eV). Removal energies haven't been checked against measurements, and aren't etch rates. They can jump by several eV between coverages, with how well the hole heals. Of about 1,600 whose remaining atoms another calculation also reached, a fifth were over 10% lower with the rest in its lowest known form. RPBE's removal energies can be far below the others'. In one test each on Si, TiN and HfO₂, relaxing the slabs in RPBE at its own volume raised them by 1, 5 and 19% (up to 0.65 eV), which closed under a fifth of that difference. A second search, twice as hard and from another seed, ended over 0.05 eV a cell above or below the first in 3 of 78 plain overlayers, and in 33 of 76 rebuilt layers. Those 33 differed by a median 3% of the mean reaction energy (0.04 eV), and four by over 10%. On the same structures and one k-point, VASP differed from our DFT code by a mean 0.7% in both 173 reaction energies (0.01 eV) and 100 removal energies (0.03 eV). Lower structures can still have been missed. A rebuilt layer's shift of levels depends on the structure that its search ended in, which all the methods share. In 76 such layers a second search moved it by a mean 22% (0.24 eV) in r²SCAN+rVV10, and by up to 2 eV, with a change of sign. It moved 78 plain overlayers' shifts by a mean 4%, and seven of those by 0.05 to 0.5 eV.", "lowest_structure_in_r²SCAN+rVV10": "Back bonds broken in the cell, besides those of the atoms that were exchanged: 0. Added atoms that lie beneath a neighbour: 1. Atoms other than H, N, O, S and halogens that lie over 1.2 Å from the starting places that they best match: 2 Ti (up to 2.4 Å). New bonds among the surface's own atoms: 4 Ti–O.", "reaction_energies_eV (negative is downhill)": [{"reaction": "O(surface) + 2 HF(g) → 2 F(surface) + H₂O(g)", "mean_from_the_starting_surface": {"r²SCAN+rVV10": -1.96, "RPBE": -1.2, "rev-vdW-DF2": -1.66, "HSE06": -1.62}, "methods_on_its_sign": "they agree", "mean_from_4_to_7_in_the_cell": {"r²SCAN+rVV10": -1.51, "RPBE": -0.8, "rev-vdW-DF2": -1.22, "HSE06": -1.13}}, {"reaction": "O(surface) + F₂(g) → 2 F(surface) + 1/2 O₂(g)", "mean_from_the_starting_surface": {"r²SCAN+rVV10": -5.1, "RPBE": -4.24, "rev-vdW-DF2": -4.65, "HSE06": -4.82}, "methods_on_its_sign": "they agree"}], "taking_off_an_atom": {"about": "The energy to take one atom of the surface into the gas, alone or with ligands from within 5 Å. PET-MAD-S ranked up to 12 unlike atoms that have enough within that reach, mostly with only their own and the nearest others, and DFT relaxed what the easiest of those left behind. That had no further search, so each value is an upper bound on its reaction's energy in this cell. A lone atom was taken from a modified site. Bonds and moves are net changes, since a like atom can drop into the hole. Only these products were tried.", "from_this_surface": [{"leaves_as": "TiF₄(g)", "its_unpaired_electrons_in_r²SCAN+rVV10": 0, "energy_eV": {"r²SCAN+rVV10": 3.89, "RPBE": 0.89, "rev-vdW-DF2": 2.99, "HSE06": 2.62}, "methods_on_the_sign": "they agree", "bonds_cut": {"Ti–O": 2, "Ti–F": 4}, "its_ligands": "It had 4 of its 4 ligands already.", "atoms_tried": 5, "largest_move_of_the_rest_Å": 0.85}]}, "the_modified_layer": {"about": "All in r²SCAN+rVV10, as means over each group. For the surface's own atoms, two numbers are the values before and after the modification. Bonds are judged by distance. A back bond joins two of the starting surface's atoms, other than H and terminal groups, and counts as broken once it's 25% longer or another atom has gone into it. ICOHP (more negative for a stronger covalent bond, and not a bond energy) and the bond order ICOBI come from our DFT code's own, still provisional projection, and compare only between bonds of the same elements. Bader's charges are left out where their basins are in doubt. Löwdin's depend on the projection, and show only trends.", "added_atoms": [{"atoms": "7 F, bonded to 1 Ti", "height_over_those_Å": 1.71, "Bader_charge_e": -0.58, "Löwdin_charge_e": -0.36, "F–Ti": {"length_Å": 1.749, "ICOHP_eV": -6.54, "ICOBI": 0.98}}, {"atoms": "6 F, bonded to 2 Ti", "height_over_those_Å": -0.04, "Bader_charge_e": -0.73, "Löwdin_charge_e": -0.48, "F–Ti": {"length_Å": 1.983, "range_Å": [1.87, 2.11], "ICOHP_eV": -3.29, "ICOBI": 0.39}}, {"atoms": "1 F, bonded to 3 Ti, with at least one of those over 0.6 Å above it", "height_over_those_Å": -0.56, "Bader_charge_e": -0.77, "Löwdin_charge_e": -0.51, "F–Ti": {"length_Å": 2.106, "range_Å": [2.05, 2.22], "ICOHP_eV": -2.26, "ICOBI": 0.24}}], "lowest_and_highest_added_atom_over_the_starting_top_Å": [-4.32, -0.37], "mean_distance_to_the_nearest_like_added_atom_Å": {"F": 2.59}, "the_surface's_atoms": [{"atoms": "4 Ti, bonded to 1 F of the added atoms", "rise_Å": -0.1, "Bader_charge_e": [2.31, 2.36], "change_of_Löwdin_charge_e": 0.04, "back_bonds_an_atom": {"before": 5.0, "kept": 4.5, "lost_in_the_exchange": 0.5}, "kept_back_bonds": {"to": "O", "length_Å": [1.901, 1.897], "ICOHP_eV": [-4.83, -4.87], "ICOBI": [0.724, 0.741]}}, {"atoms": "4 Ti, bonded to 2 F of the added atoms", "rise_Å": -0.41, "Bader_charge_e": [2.28, 2.4], "change_of_Löwdin_charge_e": 0.07, "back_bonds_an_atom": {"before": 4.5, "kept": 3.0, "lost_in_the_exchange": 1.5, "new": {"O": 1.0}}, "kept_back_bonds": {"to": "O", "length_Å": [1.925, 1.93], "ICOHP_eV": [-4.65, -4.56], "ICOBI": [0.743, 0.691]}}, {"atoms": "2 Ti, bonded to 3 F of the added atoms", "rise_Å": 0.1, "Bader_charge_e": [2.32, 2.45], "change_of_Löwdin_charge_e": 0.13, "back_bonds_an_atom": {"before": 5.0, "kept": 3.0, "lost_in_the_exchange": 2.0}, "kept_back_bonds": {"to": "O", "length_Å": [1.937, 1.978], "ICOHP_eV": [-4.2, -3.87], "ICOBI": [0.623, 0.583]}}, {"atoms": "1 Ti, bonded to 4 F of the added atoms", "rise_Å": -0.23, "Bader_charge_e": [2.25, 2.46], "change_of_Löwdin_charge_e": 0.16, "back_bonds_an_atom": {"before": 4.0, "kept": 2.0, "lost_in_the_exchange": 2.0}, "kept_back_bonds": {"to": "O", "length_Å": [1.759, 1.93], "ICOHP_eV": [-6.76, -4.42], "ICOBI": [1.127, 0.68]}}], "broken_back_bonds_in_the_cell": 0}, "levels_eV": {"about": "The edges are the highest filled and lowest empty levels on the mesh, from the vacuum over the top face. The whole slab's are often states of its untreated back, so the upper half's take only levels with a third or more of their weight above about the starting slab's middle, and can jump by 1 eV or more as a level crosses that share. They are a thin slab's, which may be surface states, and aren't the bulk's ionisation energy or electron affinity.", "edges": {"r²SCAN+rVV10": {"before": {"whole_slab": [-7.1, -4.71], "upper_half": [-7.31, -4.43]}, "after": {"whole_slab": [-8.58, -6.28], "upper_half": [-9.09, -6.28]}}, "HSE06": {"before": {"whole_slab": [-7.83, -4.29], "upper_half": [-8.03, -4.0]}, "after": {"whole_slab": [-9.41, -5.98], "upper_half": [-9.93, -5.98]}}}, "rise_of_the_vacuum_level_over_the_held_atoms'_potential": {"r²SCAN+rVV10": 1.48, "RPBE": 1.42, "rev-vdW-DF2": 1.39, "HSE06": 1.59}}, "other_structures": {"others_that_r²SCAN+rVV10_relaxed_to_within_0.01_to_0.2_eV_a_cell": 4, "some_with_other_sites_or_bonds (which needn't be the next lowest)": [{"r²SCAN+rVV10_energy_above_this_one_eV_a_cell": 0.25, "added_atoms": "7 F bonded to 1 Ti; 6 F bonded to 2 Ti; 1 F bonded to 3 Ti. Broken bonds of the surface's own: 0. New ones: 4."}]}, "structure": {"about": "Relaxed in r²SCAN+rVV10, in Cartesian Å, and without its 36 deepest atoms.", "cell": [[11.325, 0.0, 0.0], [0.0, 11.325, 0.0], [0.0, 0.0, 28.0]], "added": ["F 3.77 5.62 11.48", "F 7.59 9.22 11.47", "F 11.28 2.02 11.47", "F 7.48 5.88 11.47", "F 0.07 5.36 11.47", "F 3.73 9.06 11.46", "F 3.81 2.18 11.46", "F 7.52 0.05 10.00", "F 0.02 11.20 10.00", "F 7.54 7.51 9.49", "F 11.32 3.73 9.49", "F 3.83 7.47 9.47", "F 3.71 3.77 9.47", "F 3.77 5.62 7.53"], "others": ["O 11.29 7.61 10.00", "O 7.58 3.63 10.00", "O 3.77 11.29 9.93", "Ti 7.56 5.42 9.78", "Ti 11.31 5.82 9.78", "Ti 3.78 9.51 9.76", "Ti 3.76 1.73 9.76", "Ti 3.77 5.62 9.75", "Ti 7.52 9.38 9.73", "Ti 0.01 1.87 9.73", "Ti 11.32 9.32 9.43", "Ti 7.55 1.92 9.43", "O 9.43 5.62 9.28", "O 5.68 9.45 9.28", "O 1.85 1.80 9.28", "O 9.40 9.50 9.25", "O 9.47 1.75 9.25", "O 5.65 1.83 9.24", "O 1.89 9.42 9.24", "O 5.62 5.57 9.22", "O 1.91 5.68 9.22", "O 7.56 5.50 7.65", "O 11.30 5.75 7.65", "O 3.80 9.43 7.64", "O 3.74 1.81 7.64", "O 7.52 9.48 7.64", "O 0.01 1.76 7.63", "O 11.31 9.32 7.62", "O 7.56 1.93 7.62", "Ti 9.43 5.62 7.28", "Ti 5.66 9.40 7.27", "Ti 1.88 1.84 7.27", "Ti 1.74 5.63 7.27", "Ti 5.80 5.62 7.27", "Ti 1.99 9.40 7.26", "Ti 5.55 1.85 7.26", "Ti 9.32 9.40 7.25", "Ti 9.54 1.84 7.25", "O 1.85 3.74 6.88", "O 5.69 7.50 6.88", "O 9.52 3.74 6.86", "O 9.34 7.51 6.86", "O 5.60 3.74 6.86", "O 1.94 7.50 6.86", "O 5.67 11.30 6.85", "O 1.87 11.27 6.85", "O 9.43 11.28 6.85", "O 1.88 1.84 5.29", "O 1.88 5.61 5.29", "O 1.88 9.39 5.29", "O 5.66 1.84 5.29", "O 5.66 5.61 5.29", "O 5.66 9.39 5.29", "O 9.43 1.84 5.29", "O 9.43 5.61 5.29", "O 9.43 9.39 5.29", "Ti 1.88 11.31 4.87", "Ti 1.88 3.76 4.87", "Ti 1.88 7.54 4.87", "Ti 5.66 11.31 4.87", "Ti 5.66 3.76 4.87", "Ti 5.66 7.54 4.87", "Ti 9.43 11.31 4.87", "Ti 9.43 3.76 4.87", "Ti 9.43 7.54 4.87"]}, "beyond_DFT": {"method": "The RPA is exact exchange and the random-phase approximation's correlation on PBEsol's orbitals, in our DFT code, as single points without spin on the r²SCAN+rVV10 structures, and rSE adds renormalised single excitations. The slabs have one shifted k-point, or 2×2 where that needed a large correction, and 10 Å or more of vacuum, and the response a cutoff of 200 eV, with our DFT code's own corrections for the mesh and that cutoff. A 2×2 mesh moved three such energies by at most 2%, and six with large corrections by 1 to 22% (about 0.02 eV at most). 400 eV moved three on Si(100) by about 1%. These values haven't been checked against measurements.", "k_mesh": "1×1", "reaction": "O(surface) + 2 HF(g) → 2 F(surface) + H₂O(g)", "mean_from_the_starting_surface_eV": {"RPA": -1.6, "RPA+rSE": -2.1}, "doubts": ["rSE may overbind on a metal with an empty d shell: against 13 measured adsorptions on TiO₂ it did so by a mean 29% (0.23 eV), where the plain RPA erred by 8%."]}, "run_times": ["r²SCAN+rVV10 relaxation of the starting surface in our DFT code, with other functionals' single points, 2 runs (108 atoms): 575 to 1,186 s each on 16 vCPUs (AMD EPYC, AMD EPYC 9755).", "r²SCAN+rVV10 relaxations of a gas in our DFT code, with other functionals' single points, 5 runs (2 to 5 atoms): 143 to 1,851 s each on 8 vCPUs (AMD EPYC).", "relaxations with the treatment undone, on the learned potential PET-MAD-S (1.6): 269 s on 16 vCPUs (AMD EPYC 9755).", "HSE06 single points in our DFT code, from r²SCAN+rVV10's states, 2 runs (108 to 115 atoms): 47 to 92 s each on one H100.", "basin hopping on the learned potentials PET-MAD-XS and PET-MAD-S (1.6), 4 runs (115 atoms): 2,857 to 3,702 s each on 16 vCPUs (AMD EPYC, Intel Xeon).", "random changes to structures, with no calculation: 7 s on 4 vCPUs (Intel Xeon).", "relaxations with a learned potential, and not DFT, 5 runs (115 atoms): 2 to 26 s each on one shared H100.", "r²SCAN+rVV10 relaxations of a coverage's candidates in our DFT code, with other functionals' single points, 2 runs (115 atoms): 1,126 to 4,209 s each on 16 vCPUs (AMD EPYC 9755).", "r²SCAN+rVV10 relaxations of the surfaces that products leave behind, in our DFT code, with other functionals' single points (110 atoms): 1,040 s on 16 vCPUs (AMD EPYC 9755).", "the RPA on PBEsol's orbitals, in our DFT code, 3 runs (3 to 115 atoms): 14 to 51 s each on one H100.", "the RPA on PBEsol's orbitals, in our DFT code (2 atoms): 10 s on one H200."]}